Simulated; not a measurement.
{"material": "amorphous Al₆₄Si₂₉Mg₇ oxide", "family": "silicate glasses and oxynitrides", "design": {"base": "Al", "second": "Mg", "second_percent": 7, "third": "Si", "third_percent": 29, "fourth": null, "fourth_percent": 0, "nitrogen": 0}, "nominal_atomic_percent": {"Al": 24.52, "Mg": 2.68, "O": 61.69, "Si": 11.11}, "method": "The learned potential PET-MAD-S 1.6 cooled 6 melts of about 98 atoms (starting temperature 3400 to 4100 K) at 75 to 90 K/ps, with its pressure corrected to DFT's, to 45% of their starting temperature, and then to 300 K in a few ps. r²SCAN+rVV10 then relaxed each glass's atoms and volume at 0 K. Springs kept the hot anions from pairing. So fast a quench leaves more disorder than a real glass has, and the composition may really crystallise or unmix. VASP then calculated the cells in r²SCAN+rVV10 at one k-point, without spin. A learned potential proposes how the ions follow a strain or a field, and directions in which it slides are pinned. That can leave one cell's modulus a fifth too high. The moduli are Voigt's averages, an upper bound. Neighbours are counted within 1.32 times the cation's usual distance to its three nearest anions, and their means are over the cations. The mean bond length averages each kind of bond's median. The formation energy is from the elements' crystals and molecules, with no correction. The electrons' responses are plain r²SCAN's. The spectrum is of independent electrons on a finer mesh, with the empty bands raised by HSE06's shift. Tauc's line is fitted where α is 30,000 to 200,000 per cm, and no gap is given where it ends well below the cells' lowest transitions. The index is at 633 nm, from ε∞ in a finite field, with that spectrum's dispersion.", "check_against_measurements": {"summary": "Against measurements on dense films and bulk glasses of oxides and oxynitrides, this method's mean error, and its root-mean-square error in a change, were: density 1% low and 5% (45 cases); Young's modulus 18% low and 21% (29 cases); index 1% high and 3% (34 cases); dielectric constant κ 3% low and 37% (76 cases); Tauc gap 13% low and 23% (31 cases, and 1 with no value). Over amorphous materials of all sorts, they were 1% high and 2% for 50 bond lengths, and 1% high and 13% for 53 coordination numbers. No formation energy or thermal conductivity was compared.", "properties": {"density": {"bar": "met", "least_change_taken_as_resolved": "12%"}, "Young's modulus": {"bar": "missed, with an error in a change of 21% (23% among films), against a bar of 11% and 64% for predicting no change", "least_change_taken_as_resolved": "26%"}, "refractive index": {"bar": "missed, with an error in a change of 4.1% among films, against a bar of 3.5% and 19% for predicting no change", "least_change_taken_as_resolved": "7%"}, "dielectric constant κ": {"bar": "missed, with an error in a change of 37% (45% among films), against a bar of 15% and 90% for predicting no change", "least_change_taken_as_resolved": "57%"}, "Tauc gap": {"bar": "missed, with an error in a change of 23%, against a bar of 9% and 39% for predicting no change", "least_change_taken_as_resolved": "26%"}, "mean bond length": {"bar": "missed, with an error in a change of 2.7% among films, against a bar of 2% and 22% for predicting no change", "least_change_taken_as_resolved": "4%"}, "mean coordination number": {"bar": "missed, with an error in a change of 13% (15% among films), against a bar of 10% and 69% for predicting no change", "least_change_taken_as_resolved": "17%"}}}, "density_g_per_cm3": {"mean": 2.894, "standard_error": 0.053, "cells": 6}, "youngs_modulus_gpa": {"mean": 114.924, "standard_error": 7.88, "cells": 6}, "refractive_index": {"mean": 1.622, "standard_error": 0.009, "cells": 4}, "static_dielectric_constant": {"mean": 7.644, "standard_error": 0.221, "cells": 4}, "tauc_gap_ev": {"mean": 5.74, "standard_error": 0.054, "cells": 4}, "mean_coordination": {"mean": 4.389, "standard_error": 0.037, "cells": 6}, "mean_bond_length_angstrom": {"mean": 1.776, "standard_error": 0.004, "cells": 6}, "formation_energy_ev_per_atom": {"mean": -3.101, "standard_error": 0.005, "cells": 6}, "neighbours": {"Al": {"O": {"number": 4.507, "median_distance_angstrom": 1.804}}, "Mg": {"O": {"number": 4.875, "median_distance_angstrom": 2.036}}, "O": {"Al": {"number": 1.783, "median_distance_angstrom": 1.804}, "Mg": {"number": 0.214, "median_distance_angstrom": 2.036}, "Si": {"number": 0.728, "median_distance_angstrom": 1.63}}, "Si": {"O": {"number": 4.015, "median_distance_angstrom": 1.63}}}, "spectrum": {"note": "Near and below the gap it includes the defect states that so fast a quench leaves.", "photon_energy_ev": [4.7, 5.2, 5.7, 6.2, 6.7, 7.2, 7.7, 8.2, 8.7], "epsilon_2": [0.0, 0.001, 0.008, 0.049, 0.132, 0.267, 0.431, 0.612, 0.763]}, "notes_on_the_results": {"remarks": ["HSE06's highest filled and lowest empty levels at Γ, which may be a defect's, lie 5.38, 5.10, 5.87, 5.81 eV apart in the cells. It puts the six levels on each side of the gap 1.15 eV further apart, on average, than r²SCAN does.", "Tauc's line is fitted to the cells' mean r²SCAN spectrum of independent electrons, raised by that much, where α is 30,000 to 200,000 cm⁻¹. α first reaches 10,000 cm⁻¹ at 6.25 eV and 100,000 cm⁻¹ at 7.85 eV.", "The cells' own indices are 1.601, 1.616, 1.642, 1.628, and those cells' mean density is 2.914 g/cm³."]}, "run_times": ["melt and quench on the learned potential PET-MAD-S 1.6 (with VASP's single points, to correct its pressure), 6 runs (97 to 99 atoms): 4,395 to 5,677 s each on 4 vCPUs (AMD EPYC).", "r²SCAN+rVV10 relaxation in VASP, 6 runs (97 to 99 atoms): 194 to 323 s each on 16 vCPUs (AMD EPYC, Intel Xeon).", "r²SCAN response to a field in VASP, 4 runs (97 to 99 atoms): 561 to 1,141 s each on 16 vCPUs (AMD EPYC).", "r²SCAN+rVV10 force constants in VASP, 4 runs (97 to 99 atoms): 345 to 651 s each on 16 vCPUs (AMD EPYC).", "r²SCAN+rVV10 elastic constants in VASP, 6 runs (97 to 99 atoms): 570 to 1,417 s each on 16 vCPUs (AMD EPYC, Intel Xeon).", "HSE06 levels in VASP, 4 runs (97 to 99 atoms): 108 to 166 s each on 16 vCPUs (AMD EPYC).", "r²SCAN optical spectrum in VASP, 4 runs (97 to 99 atoms): 327 to 593 s each on 16 vCPUs (AMD EPYC, Intel Xeon)."]}